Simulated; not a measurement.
{"formula": "BeO", "space_group": "P6_3mc", "property": "a dopant's or impurity's charge states, levels and formation energy", "of": {"defect": "Si on Be's site"}, "series": ["Guests on Be's site in BeO (P6_3mc)", "Si on Be's site in different crystals"], "results": {"r²SCAN": {"method": {"name": "r²SCAN supercell at one k-point, searched from several starting structures in PBEsol, corrected for its size, and set against HSE06's band edges, with the energies of the states that are stable or nearly so from a larger supercell of 224 atoms", "program": "VASP 6.6.1 for the supercells and the alignment of the band edges, and our DFT code for the host's permittivities, gap in HSE06 and competing phases, with our own scripts for the search, the relaxations and the size correction", "known_error": "As it's run here, against 16 measured levels of s and p elements on a site (12 in Si or Ge), this method was 0.09 eV off on average, or 7% of the gap (34% at worst), where guessing mid-gap is 31% off. That passed our mark. It gave no value for 2 more. The tests of the method as it's run here weren't blind: the calculation, and our rules for which values count, were refined after results on those cases had been seen, though nothing was fitted to them. Formation energies were checked only for 8 interstitial 3d metals in Si, and were 0.43 eV (16%) from measured ones on average, and mostly too low.", "formation_energies": "They are VASP's, all lowered by 0.04 eV, which is our DFT code's difference from it on single points at a charge of +2, each with its own elements. That is because VASP's PAW files here are lighter. At a charge of −4 the shifted energy still lies about 0.10 eV above our DFT code's."}, "values": {"host_band_gap_in_HSE06_eV": 9.56, "stable_charges": [2, 0, -2, -3, -4], "further_charges_may_be_stable": true, "transition_levels": [{"charges": "+2/0", "above_valence_band_eV": 6.5, "below_conduction_band_eV": 3.06}, {"charges": "0/-2", "above_valence_band_eV": 7.92, "below_conduction_band_eV": 1.65}, {"charges": "-2/-3", "above_valence_band_eV": 8.56, "below_conduction_band_eV": 1.01}, {"charges": "-3/-4", "above_valence_band_eV": 8.59, "below_conduction_band_eV": 0.98}], "formation_energy_with_fermi_level_at_valence_band_top_eV": {"+2": -6.66, "+1": -0.1, "0": 6.35, "-1": 14.4, "-2": 22.18, "-3": 30.73, "-4": 39.32}, "formation_energy_with_fermi_level_in_mid_gap_eV": 2.91, "growth_for_these_energies": {"favours_the_defect": "most", "chemical_potentials_from_elements_at_0_K_eV": {"Si": 0.0, "Be": -1.37}, "in_equilibrium_with": ["elemental Si", "solid Be₂SiO₄ from the Materials Project"]}, "unpaired_electrons": {"+2": 0, "0": 0, "-2": 0, "-3": 1, "-4": 0}}, "bader_charges": {"method": "Bader's partition of r²SCAN's density in our DFT code, on VASP's structures and spins, in units of e. They are usually much smaller than formal charges.", "by_the_cell's_charge": {"+2": {"guest": 3.32, "atom_that_it_replaces": 1.76, "nearest_neighbours": [{"element": "O", "count": 4, "mean_charge": -1.73, "in_the_perfect_crystal": -1.76}]}, "0": {"guest": 1.84, "atom_that_it_replaces": 1.76, "nearest_neighbours": [{"element": "O", "count": 4, "mean_charge": -1.76, "in_the_perfect_crystal": -1.76}]}, "−2": {"guest": 0.24, "atom_that_it_replaces": 1.76, "nearest_neighbours": [{"element": "Be", "count": 3, "mean_charge": 1.73, "in_the_perfect_crystal": 1.76}, {"element": "O", "count": 3, "mean_charge": -1.77, "in_the_perfect_crystal": -1.76}]}, "−3": {"guest": -0.52, "atom_that_it_replaces": 1.76, "nearest_neighbours": [{"element": "Be", "count": 5, "mean_charge": 1.73, "in_the_perfect_crystal": 1.76}, {"element": "O", "count": 2, "mean_charge": -1.81, "in_the_perfect_crystal": -1.76}]}, "−4": {"guest": -1.25, "atom_that_it_replaces": 1.76, "nearest_neighbours": [{"element": "Be", "count": 3, "mean_charge": 1.7, "in_the_perfect_crystal": 1.76}, {"element": "O", "count": 1, "mean_charge": -1.85, "in_the_perfect_crystal": -1.76}]}}}, "second_code": {"method": "Our DFT code repeated the stable states in r²SCAN as single points on VASP's structures and spins, with its own PAW files and its own energies of the elements. It then searched each for a lower electronic state, with the spin free and the atoms held. The structures, the band edges, any change in a larger supercell and any hydrogen-like estimate are taken from the first calculation, so those aren't checked.", "levels_above_valence_band": {"(+2/0)": {"VASP_eV": 6.5, "dft_eV": 6.49, "difference_as_percent_of_the_gap": -0.2}, "(0/−2)": {"VASP_eV": 7.92, "dft_eV": 7.91, "difference_as_percent_of_the_gap": -0.1}, "(−2/−3)": {"VASP_eV": 8.56, "dft_eV": 8.55, "difference_as_percent_of_the_gap": -0.1}, "(−3/−4)": {"VASP_eV": 8.59, "dft_eV": 8.54, "difference_as_percent_of_the_gap": -0.4}}, "formation_energy_from_the_elements_in_mid_gap": {"VASP_eV": 4.31, "dft_eV": 4.28, "difference_as_percent": -0.8}, "search_by_charge": {"+2": "It found no state more than 0.05 eV lower.", "0": "It found no state more than 0.05 eV lower.", "−2": "It found no state more than 0.05 eV lower.", "−3": "It found no state more than 0.05 eV lower.", "−4": "It found no state more than 0.05 eV lower."}}, "g0w0": {"method": "Our DFT code ran G₀W₀ from r²SCAN, without spin–orbit coupling, on the host's own cell, with a k-mesh of 5×5×3, and on the defect's closed shells, with the supercell's 104 sites and one k-point. A closed shell's quasiparticle gives the level with the atoms held, and our own code corrects that for the cell's size, taking its charge as a point. VASP's energy of the relaxation that follows is added where an electron leaves, and subtracted where one arrives. A level that takes several electrons at once is the mean of its steps. These levels weren't converged in the cell's size or checked against measurements, and a d or f level can depend strongly on the functional from which G₀W₀ starts.", "host's_gap_eV": 11.27, "levels": {"(+2/0)": {"r²SCAN's_level_as_percent_of_HSE06's_gap": 68, "G₀W₀'s_level_above_its_valence_band_eV": 7.37, "as_percent_of_its_gap": 65, "steps": [{"from_charge": 2, "to_charge": 1, "G₀W₀'s_level_with_the_atoms_held_eV": 9.84, "r²SCAN's_relaxation_energy_eV": 2.31, "change_in_a_larger_supercell_eV": 0.07}, {"from_charge": 0, "to_charge": 1, "G₀W₀'s_level_with_the_atoms_held_eV": 5.0, "r²SCAN's_relaxation_energy_eV": 2.12, "change_in_a_larger_supercell_eV": 0.02}]}, "(0/−2)": {"r²SCAN's_level_as_percent_of_HSE06's_gap": 83, "G₀W₀'s_level_above_its_valence_band_eV": 8.86, "as_percent_of_its_gap": 79, "steps": [{"from_charge": 0, "to_charge": -1, "G₀W₀'s_level_with_the_atoms_held_eV": 11.51, "r²SCAN's_relaxation_energy_eV": 2.15, "doubt": "Relaxed from its copy nearest the initial structure, the final state lies 0.06 eV lower in this supercell, so the relaxation energy is unsure by at least that difference.", "change_in_a_larger_supercell_eV": -0.14}, {"from_charge": -2, "to_charge": -1, "G₀W₀'s_level_with_the_atoms_held_eV": 6.76, "r²SCAN's_relaxation_energy_eV": 1.93, "change_in_a_larger_supercell_eV": -0.2}]}, "(−2/−3)": {"r²SCAN's_level_as_percent_of_HSE06's_gap": 89, "G₀W₀'s_level_above_its_valence_band_eV": 9.55, "as_percent_of_its_gap": 85, "steps": [{"from_charge": -2, "to_charge": -3, "G₀W₀'s_level_with_the_atoms_held_eV": 11.9, "r²SCAN's_relaxation_energy_eV": 2.01, "change_in_a_larger_supercell_eV": -0.34}]}, "(−3/−4)": {"r²SCAN's_level_as_percent_of_HSE06's_gap": 90, "G₀W₀'s_level_above_its_valence_band_eV": 9.4, "as_percent_of_its_gap": 83, "steps": [{"from_charge": -4, "to_charge": -3, "G₀W₀'s_level_with_the_atoms_held_eV": 7.95, "r²SCAN's_relaxation_energy_eV": 1.93, "change_in_a_larger_supercell_eV": -0.47}]}}}}, "HSE06": {"method": {"name": "HSE06 supercell at one k-point, with the atoms relaxed from where r²SCAN left them after a search in PBEsol, and also from where the other hybrid did, and corrected for its size, with r²SCAN's changes of energy in a larger supercell of 224 atoms", "program": "Our DFT code, after the semilocal runs in VASP 6.6.1, with our own scripts for the search, the relaxations and the size correction", "known_error": "As it's run here, against 18 measured levels of s and p elements on a site (13 in Si or Ge), this method was 0.08 eV off on average, or 9% of the gap (36% at worst), and mostly too high, where guessing mid-gap is 32% off. That passed our mark. The tests of the method as it's run here weren't blind: the calculation, and our rules for which values count, were refined after results on those cases had been seen, though nothing was fitted to them."}, "values": {"host_band_gap_eV": 9.56, "stable_charges": [2, 0, -2, -4], "further_charges_may_be_stable": true, "transition_levels": [{"charges": "+2/0", "above_valence_band_eV": 6.36, "below_conduction_band_eV": 3.21}, {"charges": "0/-2", "above_valence_band_eV": 7.75, "below_conduction_band_eV": 1.81}, {"charges": "-2/-4", "above_valence_band_eV": 8.42, "below_conduction_band_eV": 1.15}]}}, "DD-RSH-CAM": {"method": {"name": "DD-RSH-CAM supercell at one k-point, with the atoms relaxed from where r²SCAN left them after a search in PBEsol, and also from where the other hybrid did, and corrected for its size, with r²SCAN's changes of energy in a larger supercell of 224 atoms", "program": "Our DFT code, after the semilocal runs in VASP 6.6.1, with our own scripts for the search, the relaxations and the size correction", "known_error": "As it's run here, against 16 measured levels of s and p elements on a site (13 in Si or Ge), this method was 0.10 eV off on average, or 10% of the gap (42% at worst), and mostly too high, where guessing mid-gap is 31% off. That passed our mark. It gave no value for 2 more. The tests of the method as it's run here weren't blind: the calculation, and our rules for which values count, were refined after results on those cases had been seen, though nothing was fitted to them."}, "values": {"host_band_gap_eV": 11.66, "stable_charges": [2, 0, -2, -4], "further_charges_may_be_stable": true, "transition_levels": [{"charges": "+2/0", "above_valence_band_eV": 7.93, "below_conduction_band_eV": 3.73}, {"charges": "0/-2", "above_valence_band_eV": 9.22, "below_conduction_band_eV": 2.44}, {"charges": "-2/-4", "above_valence_band_eV": 9.8, "below_conduction_band_eV": 1.86}]}}}, "formation_energy_from_the_elements_in_mid_gap": {"about": "The guest comes from its element at 0 K, and any atom that it replaces returns to its own, so no compound limits their chemical potentials. The Fermi level is in the middle of HSE06's gap, and each method has its own lowest charge there. The elements have r²SCAN's structures and magnetic orders in each method, but for weak moments and moves worth under 0.05 eV, and any change that r²SCAN found in a larger supercell is added in each. Unless it's noted otherwise, the r²SCAN and rev-vdW-DF2 values are VASP's, shifted by our DFT code's difference from it on single points in r²SCAN. The HSE06 value comes from the same code and supercells as its levels, with no dispersion forces. The rev-vdW-DF2 value comes from single points in VASP on r²SCAN's structures and spins, at each charge within 0.5 eV of the lowest in r²SCAN. HSE06's and rev-vdW-DF2's formation energies haven't been checked against measurements.", "r²SCAN": {"program": "VASP, shifted towards our DFT code", "charge": 2, "energy_eV": 4.28}, "HSE06": {"program": "our DFT code", "charge": 2, "energy_eV": 4.36, "by_charge_with_fermi_level_at_valence_band_top_eV": {"+2": -5.21, "0": 7.5, "−2": 23.0, "−4": 39.84}}, "rev-vdW-DF2": {"program": "VASP, shifted towards our DFT code", "charge": 2, "energy_eV": 4.64}, "agreement": {"on_the_sign": "they agree", "spread_eV": 0.36, "spread_as_percent_of_the_mean_size": 8}}, "explaining_quantities": {"about": "These are for the first supercell, and the charges that came out stable, except those whose energy is only an estimate. Each functional relaxes from the last one's structure, and stops once it's predicted to gain under 8 meV more (16 in r²SCAN, after its first step), so distances may be a few hundredths of an Å off its own minimum, or still the last one's. One k-point can split bonds that should be equal, by as much as 6% for a soft centre in a narrow gap, and so a splitting of that size doesn't show a real distortion. A guest's move off its site may be false too. Orbitals are Kohn–Sham ones at the supercell's one k-point, which misses the band edges, and count from that functional's own valence-band top with no correction for the cell's charge, so they aren't transition levels. The nearest atoms needn't all be bonded.", "host_band_edges_on_r²SCAN's_structure_with_the_mean_potentials_aligned": {"r²SCAN": {"valence_band_top_eV": 0.0, "conduction_band_bottom_eV": 8.57}, "HSE06": {"valence_band_top_eV": -0.89, "conduction_band_bottom_eV": 8.67}}, "host_static_permittivity_in_r²SCAN_principal_values": [6.7, 6.7, 7.5], "r²SCAN": {"moments_and_shares": "within VASP's atomic spheres", "nearest_atoms_of_the_replaced_atom_Å": {"O": [1.64, 1.64, 1.64, 1.65]}, "by_charge": {"+2": {"nearest_atoms_Å": {"O": [1.63, 1.63, 1.63, 1.64]}, "guest_off_its_site_Å": 0.02, "largest_move_of_a_host_atom_Å": 0.12, "the_cell's_moment_μB": 0, "highest_filled_orbital": {"eV": -0.31, "percent_on_the_guest": 0}, "lowest_empty_orbital": {"eV": 8.14, "percent_on_the_guest": 13}}, "0": {"nearest_atoms_Å": {"O": [1.72, 1.73, 1.75, 1.86]}, "guest_off_its_site_Å": 0.38, "largest_move_of_a_host_atom_Å": 0.31, "the_cell's_moment_μB": 0, "highest_filled_orbital": {"eV": 4.67, "percent_on_the_guest": 24}, "lowest_empty_orbital": {"eV": 8.82, "percent_on_the_guest": 14}}, "-2": {"nearest_atoms_Å": {"O": [1.84, 1.89, 1.94], "Be": [2.11, 2.18, 2.24]}, "guest_off_its_site_Å": 0.52, "largest_move_of_a_host_atom_Å": 0.66, "the_cell's_moment_μB": 0, "highest_filled_orbital": {"eV": 5.2, "percent_on_the_guest": 33}, "lowest_empty_orbital": {"eV": 8.08, "percent_on_the_guest": 32}}, "-3": {"nearest_atoms_Å": {"O": [1.88, 1.9], "Be": [2.15, 2.16, 2.21, 2.28, 2.28]}, "guest_off_its_site_Å": 0.57, "largest_move_of_a_host_atom_Å": 0.6, "the_cell's_moment_μB": 1, "moment_on_the_guest_μB": 0.27, "highest_filled_orbital": {"eV": 5.82, "percent_on_the_guest": 39}, "lowest_empty_orbital": {"eV": 7.55, "percent_on_the_guest": 39}}, "-4": {"nearest_atoms_Å": {"O": [1.82], "Be": [2.14, 2.13, 2.14]}, "guest_off_its_site_Å": 0.48, "largest_move_of_a_host_atom_Å": 0.65, "the_cell's_moment_μB": 0, "highest_filled_orbital": {"eV": 5.14, "percent_on_the_guest": 30}, "lowest_empty_orbital": {"eV": 8.54, "percent_on_the_guest": 26}}}}, "HSE06": {"moments_and_shares": "Hirshfeld's and Voronoi's, in our DFT code", "nearest_atoms_of_the_replaced_atom_Å": {"O": [1.64, 1.64, 1.64, 1.65]}, "by_charge": {"+2": {"no_atom_moved_in_this_functional": true, "nearest_atoms_Å": {"O": [1.63, 1.63, 1.63, 1.64]}, "guest_off_its_site_Å": 0.02, "largest_move_of_a_host_atom_Å": 0.12, "the_cell's_moment_μB": 0, "highest_filled_orbital": {"eV": -0.32, "percent_on_the_guest": 0}, "lowest_empty_orbital": {"eV": 9.2, "percent_on_the_guest": 13}}, "0": {"nearest_atoms_Å": {"O": [1.71, 1.72, 1.76, 1.88]}, "guest_off_its_site_Å": 0.39, "largest_move_of_a_host_atom_Å": 0.32, "the_cell's_moment_μB": 0, "highest_filled_orbital": {"eV": 4.7, "percent_on_the_guest": 27}, "lowest_empty_orbital": {"eV": 9.77, "percent_on_the_guest": 17}}, "-2": {"nearest_atoms_Å": {"O": [1.84, 1.89, 1.95], "Be": [2.13, 2.15, 2.25]}, "guest_off_its_site_Å": 0.5, "largest_move_of_a_host_atom_Å": 0.67, "the_cell's_moment_μB": 0, "highest_filled_orbital": {"eV": 5.56, "percent_on_the_guest": 31}, "lowest_empty_orbital": {"eV": 9.22, "percent_on_the_guest": 29}}, "-4": {"nearest_atoms_Å": {"O": [1.82], "Be": [2.14, 2.14, 2.15]}, "guest_off_its_site_Å": 0.48, "largest_move_of_a_host_atom_Å": 0.65, "the_cell's_moment_μB": 0, "highest_filled_orbital": {"eV": 5.51, "percent_on_the_guest": 30}, "lowest_empty_orbital": {"eV": 9.65, "percent_on_the_guest": 27}}}}, "DD-RSH-CAM": {"moments_and_shares": "Hirshfeld's and Voronoi's, in our DFT code", "nearest_atoms_of_the_replaced_atom_Å": {"O": [1.64, 1.64, 1.64, 1.65]}, "by_charge": {"+2": {"nearest_atoms_Å": {"O": [1.62, 1.62, 1.62, 1.63]}, "guest_off_its_site_Å": 0.02, "largest_move_of_a_host_atom_Å": 0.13, "the_cell's_moment_μB": 0, "highest_filled_orbital": {"eV": -0.36, "percent_on_the_guest": 0}, "lowest_empty_orbital": {"eV": 11.5, "percent_on_the_guest": 10}}, "0": {"nearest_atoms_Å": {"O": [1.7, 1.71, 1.74, 1.88]}, "guest_off_its_site_Å": 0.38, "largest_move_of_a_host_atom_Å": 0.33, "the_cell's_moment_μB": 0, "highest_filled_orbital": {"eV": 5.19, "percent_on_the_guest": 27}, "lowest_empty_orbital": {"eV": 12.03, "percent_on_the_guest": 12}}, "-2": {"nearest_atoms_Å": {"O": [1.82, 1.87, 1.97], "Be": [2.12, 2.17, 2.25]}, "guest_off_its_site_Å": 0.51, "largest_move_of_a_host_atom_Å": 0.67, "the_cell's_moment_μB": 0, "highest_filled_orbital": {"eV": 6.09, "percent_on_the_guest": 32}, "lowest_empty_orbital": {"eV": 11.49, "percent_on_the_guest": 28}}, "-4": {"nearest_atoms_Å": {"O": [1.8], "Be": [2.15, 2.15, 2.15]}, "guest_off_its_site_Å": 0.49, "largest_move_of_a_host_atom_Å": 0.65, "the_cell's_moment_μB": 0, "highest_filled_orbital": {"eV": 6.13, "percent_on_the_guest": 31}, "lowest_empty_orbital": {"eV": 11.87, "percent_on_the_guest": 26}}}}}, "structure": {"host": {"relaxed_in": "r²SCAN", "relaxed_by": "our DFT code", "cell": {"a": 2.691, "c": 4.371}, "sites": [["Be", "2b", "1/3", "2/3", 0], ["O", "2b", "1/3", "2/3", 0.3777]], "starting_structure": "a measured one from the Crystallography Open Database"}, "defect_in_r²SCAN": {"supercell_vectors_Å": [[6.727, 6.991, 0.0], [-2.691, 9.321, 0.0], [4.036, 2.33, 8.741]], "the_16_nearest_atoms_from_the_guest_by_charge_Å": {"+2": [["O", 0.0, 1.55, -0.52], ["O", 1.34, -0.78, -0.52], ["O", -1.34, -0.77, -0.52], ["O", 0.0, 0.0, 1.64], ["O", 0.0, 0.0, -2.69], ["Be", -1.37, -0.79, -2.28], ["Be", 0.0, 1.58, -2.29], ["Be", 1.37, -0.79, -2.29], ["Be", -1.36, -2.43, 0.05], ["Be", 2.78, 0.03, 0.04], ["Be", -1.42, 2.39, 0.05], ["Be", -2.78, 0.04, 0.05], ["Be", 1.42, 2.39, 0.04], ["Be", 1.36, -2.43, 0.05], ["Be", -1.42, -0.82, 2.25], ["Be", 0.0, 1.65, 2.25]], "0": [["O", -0.58, 1.45, -0.72], ["O", 0.98, -1.23, -0.72], ["O", -0.38, -0.22, 1.7], ["O", -1.55, -0.9, -0.52], ["Be", 2.21, -0.04, 0.02], ["Be", 1.09, 1.94, 0.03], ["Be", 1.06, -0.99, 2.21], ["Be", -0.33, 1.41, 2.21], ["Be", -0.38, 1.4, -2.32], ["Be", 1.03, -1.04, -2.32], ["O", -0.32, -0.19, -2.77], ["Be", -1.79, 2.19, -0.04], ["Be", 1.03, -2.65, -0.04], ["O", 2.38, -0.2, 1.68], ["O", 1.02, 2.16, 1.69], ["Be", -1.65, -0.95, -2.22]], "-2": [["O", 0.05, -0.6, 1.74], ["O", -1.15, -1.24, -0.83], ["O", 0.12, 1.55, -1.16], ["Be", -1.21, 1.72, -0.18], ["Be", 2.15, -0.28, -0.19], ["Be", 0.0, 1.15, 1.91], ["Be", 1.45, 1.9, -0.33], ["Be", -2.47, -0.34, -0.23], ["O", 1.75, -1.51, -1.04], ["Be", -1.33, -1.26, 2.02], ["Be", 1.45, -1.26, 1.99], ["O", 1.41, 1.93, 1.39], ["O", -1.35, 2.02, 1.52], ["Be", 0.12, 1.2, -2.63], ["O", -2.59, 1.16, -0.85], ["Be", -1.19, -1.2, -2.47]], "-3": [["O", 0.46, 0.26, 1.81], ["O", -1.29, -0.75, -1.19], ["Be", -0.8, 1.98, -0.24], ["Be", 1.31, -1.69, -0.25], ["Be", -1.02, -0.59, 1.87], ["Be", -2.24, 0.24, -0.33], ["Be", -0.92, -2.06, -0.33], ["O", 0.46, 2.21, -1.11], ["O", 2.16, -0.71, -1.12], ["Be", 1.77, -0.57, 1.93], ["Be", 0.4, 1.82, 1.93], ["O", -2.42, 0.23, 1.41], ["O", -1.03, -2.21, 1.41], ["Be", -0.98, -0.57, -2.66], ["O", 1.71, -2.1, 1.35], ["O", -0.95, 2.54, 1.36]], "-4": [["O", -0.01, 0.01, 1.82], ["Be", 2.1, 0.15, -0.36], ["Be", -0.93, -1.89, -0.36], ["Be", -1.18, 1.75, -0.36], ["Be", 1.39, -0.8, 1.79], ["Be", -1.4, -0.79, 1.79], ["Be", -0.01, 1.62, 1.79], ["O", -1.78, -1.04, -1.32], ["O", 1.79, -1.0, -1.34], ["O", -0.03, 2.07, -1.33], ["Be", 1.35, -2.24, -0.52], ["Be", 1.27, 2.31, -0.52], ["Be", -2.64, -0.04, -0.52], ["O", 1.38, -2.35, 1.22], ["O", -1.36, -2.34, 1.25], ["O", 2.71, 0.01, 1.25]]}}}, "notes": {"on all the methods": ["Charges from +2 to −4 were calculated, in a supercell of 104 atoms whose images lie 9.7 Å apart. A relaxation stops, often at its first step in the second functional, once it is predicted to gain under 4 meV more in the first or 8 meV in the second (16 after its first step), and that gain is counted. One that runs out of steps may have up to 50 meV left. The size correction (after Kumagai and Oba) uses a static permittivity of 6.7 to 7.5 by axis. Of the structures in PBEsol, 60 began from random distortions, at charges of +2, +1, 0, −1, −2, −3 and −4. Where PBEsol left other forms near the best there, the lowest few were relaxed in r²SCAN too. Last, ten in PBEsol began from the best structure of a nearby charge. That stage, with its finds carried to nearby charges, lowered the first supercell's own state by 0.13 eV at −3. Since the first supercell's size can decide between close structures, three more of them, at a charge of −4, were relaxed in r²SCAN in a larger one too. So was one that came of relaxing a winner's structure at a nearby charge in the first supercell, at a charge of −2. For the charge −4 such a structure lies 0.45 eV (5% of HSE06's gap) below the earlier choice there, and 0.32 eV above it in the first supercell. It takes that one's place in both cells. A structure that was replaced didn't go on to the hybrids, in which it could be the lower.", "At a charge of −4 the larger supercell changed the energy by far more than is usual, so the two cells may have relaxed to different structures, and the energies and levels there are less sure.", "Only the nearest neighbours are listed, so longer bonds may be left out.", "Every value leaves out spin–orbit coupling, which in r²SCAN hardly changes the host's gap.", "The host was relaxed with its symmetry kept. On a coarser k-mesh that both codes took, VASP's gap with the supercell's PAW files differs from our DFT code's in HSE06 by +0.000 eV (+0.0%), and in DD-RSH-CAM by −0.006 eV (−0.1%).", "DD-RSH-CAM's share of exact exchange comes from the electronic permittivity in r²SCAN, and wasn't made self-consistent. Fitted to the screening in the random-phase approximation on r²SCAN's bands, its inverse range is 1.55 Å⁻¹.", "The search can still miss a lower structure. In 91 settled defects of a random sample, twelve further random starting structures at each charge that they held lowered the least energy at some Fermi level by over 0.1 eV in 11, in r²SCAN's first supercell. The median of those falls was 0.4 eV (17% of the gap), and the largest 1.9 eV. Counting unstable charges too, 27 of 424 states fell by over 0.1 eV. This record's values include no such further random structures.", "At a charge of −3, the stage with random starts replaced the search's earlier state, for a gain of under 0.5 eV. That earlier state didn't go on to any larger supercell or hybrid, where it could be the lower. ", "To scale any error here, 0.1 eV is 1% of this crystal's gap in HSE06. The tests and other runs of ours that the methods' notes cite mostly used earlier builds of the programs."], "on r²SCAN": ["Aligned by the mean electrostatic potential, HSE06's valence-band top lies 0.89 eV below r²SCAN's, and its conduction-band bottom 0.10 eV above r²SCAN's, whose gap is 8.57 eV with the supercell's settings. Unless it is said below, a deep level stays put while those edges move, so its depth changes by that edge's shift.", "With r²SCAN, VASP also relaxed the states that are stable or nearly so in a larger supercell, of 224 atoms whose images lie 12.5 Å apart, and corrected them likewise. That changed their energies by −0.09 eV at +2, −0.02 eV at +1, −0.01 eV at 0, −0.15 eV at −1, −0.35 eV at −2, −0.68 eV at −3 and −1.16 eV at −4. The results include those changes, while the structures and the relaxation that follows a capture are the first cell's. Any other charge takes the change of the nearest one that was repeated, or of that one's earlier structure where the larger cell chose another. Counting from the valence-band top, and with the structures that the larger cell chose, the first cell alone gave (+2/0) at 6.46 eV; (0/−2) at 8.09 eV; (−2/−3) at 8.89 eV; (−3/−4) at 9.06 eV. A still larger cell might move (0/−2), (−2/−3) and (−3/−4) by up to as much again, either way.", "The level (+2/0) takes more than one electron at once, but there the charge +1 lies 0.06 eV higher, so near that a negative U isn't shown. The level (0/−2) takes more than one electron at once (negative U), and there the charge −1 lies 0.14 eV higher.", "At a charge of +2, it has 4 O at 1.64 Å, where Be had 4 O at 1.64 Å. At a charge of 0, it has 4 O at 1.72 to 1.86 Å, where Be had 4 O at 1.64 Å, and lies 0.4 Å off the site. At a charge of −2, it has 3 O at 1.84 to 1.94 Å and 3 Be at 2.11 to 2.24 Å, where Be had 4 O at 1.64 Å (of which 1 O is now 2.54 Å away), and lies 0.5 Å off the site. At a charge of −3, with one unpaired electron and 39% of the atoms' spin on one Si, it has 2 O at 1.89 Å and 5 Be at 2.15 to 2.28 Å, where Be had 4 O at 1.64 Å (of which 2 O are now 2.52 Å away), and lies 0.6 Å off the site. At a charge of −4, it has 1 O at 1.82 Å and 3 Be at 2.14 Å, where Be had 4 O at 1.64 Å (of which 3 O are now 2.45 Å away), and lies 0.5 Å off the site.", "Of that relaxation, 0.42 eV is the correction for the cell's size, mostly for the ions' polarisation beyond it. The motion and its forces are only those within the cell. The two states' parabolas cross 2.2 eV up, which is the classical barrier to capture without light. Any error in HSE06's gap passes into these energies. That isn't among the levels above, since the state at a charge of +1 misses being stable by 0.06 eV where it comes nearest. In that state, with one unpaired electron and 62% of the atoms' spin on one Si and two O, it has 4 O at 1.70 to 1.75 Å, where Be had 4 O at 1.64 Å, and lies 0.3 Å off the site. Stiff modes rule the phonons' mean energy, so the Huang–Rhys factor is a lower bound. The hole is taken from its band's edge, though by this method it first traps itself in this crystal, by 0.62 eV, which would lower the zero-phonon line by as much. In our tests of an earlier version of this method in GaN, emission peaks were 0.15 to 0.9 eV too low, or 4 to 26% of its gap.", "The search stops at a charge of −4, though the defect may have room for more electrons. So a level may be missing, and the formation energy too high where the Fermi level is high.", "O₂ is taken as no richer than at 1000 K and 1 bar, and all else is at 0 K. With the Fermi level less than 3.33 eV above the valence-band top its energy is below zero, so it would form until it had pushed the Fermi level back.", "The size correction reaches 4.2 eV in the first supercell, so the energy at a charge of +2, −3 and −4 is less sure. The charge −3 is stable by only 0.01 eV, which is within this method's error, so it may not be stable at all. HSE06 often makes so wide a gap too narrow, by a few tenths of an eV or, in the widest, by over 2 eV, so levels may lie further from one edge or both than is given, and one just inside the true gap may be missed. The edges' error also passes into the formation energies of charged states, and of those with a shallow or localised carrier.", "The chemical potentials rest on energies at 0 K in r²SCAN, by our DFT code, of the elements, the host and any competing phases, each relaxed within its symmetry and searched for lower magnetic states in small cells. Those phases were picked from lists of known and predicted crystals by earlier calculations and learned potentials' estimates, so one may have been missed. Unmeasured cells that seem to be only the host with a little of the guest weren't counted."], "on HSE06": ["Our DFT code then relaxed the perfect cell and eight of the defect's structures in HSE06, on the same lattice. The perfect cell's atoms hardly moved. The valence-band top and the gap of 9.56 eV are HSE06's by our DFT code for the crystal's own cell, whose atoms were relaxed likewise, but on a k-mesh and with its symmetry kept. That hardly changed the gap.", "At each structure's end our DFT code searched for a lower electronic state, with the net spin free. The atoms were held in that search, so it can miss a state that is lower only once they have moved. For the states that count it found none more than 0.03 eV lower.", "At a charge of −1 the defect was also relaxed from the structure and spin that it has in DD-RSH-CAM, which gave no clearly lower state that it holds tightly.", "With r²SCAN, VASP also relaxed the states that are stable or nearly so in a larger supercell, of 224 atoms whose images lie 12.5 Å apart, and corrected them likewise. That changed their energies by −0.09 eV at +2, −0.02 eV at +1, −0.01 eV at 0, −0.15 eV at −1, −0.35 eV at −2, −0.68 eV at −3 and −1.16 eV at −4. HSE06 wasn't run in that cell, and its energies at those charges are given the same changes. A still larger cell might move a level by up to as much again, either way. Any other charge takes the change of the nearest one that was repeated, or of that one's earlier structure where the larger cell chose another.", "As the Fermi level rises through the gap, the defect's charge goes from +2 to 0, then −2, then −4. (+2/0) lies 6.36 eV above the valence-band top and 3.21 eV below the conduction-band bottom. It takes more than one electron at once (negative U), and there the charge +1 lies 0.17 eV higher. (0/−2) lies 7.75 eV above the valence-band top and 1.81 eV below the conduction-band bottom. It takes more than one electron at once (negative U), and there the charge −1 lies 0.24 eV higher. (−2/−4) lies 8.42 eV above the valence-band top and 1.15 eV below the conduction-band bottom. It takes more than one electron at once, but there the charge −3 lies 0.09 eV higher, so near that a negative U isn't shown.", "Counting from the valence-band top, the study from r²SCAN's energies, in the same gap, has (+2/0) at 6.50 eV; (0/−2) at 7.92 eV; (−2/−3) at 8.56 eV; (−3/−4) at 8.59 eV.", "At a charge of +2, it has 4 O at 1.64 Å, where Be had 4 O at 1.64 Å. At a charge of 0, it has 4 O at 1.71 to 1.88 Å, where Be had 4 O at 1.64 Å, and lies 0.4 Å off the site. At a charge of −2, it has 3 O at 1.84 to 1.95 Å and 2 Be at 2.14 Å, where Be had 4 O at 1.64 Å (of which 1 O is now 2.52 Å away), and lies 0.5 Å off the site. At a charge of −4, it has 1 O at 1.82 Å and 3 Be at 2.14 Å, where Be had 4 O at 1.64 Å (of which 3 O are now 2.45 Å away), and lies 0.5 Å off the site.", "The defect's own relaxation in HSE06 gained 0.00 eV at +2, 0.00 eV at +1, 0.01 eV at 0, 0.02 eV at −1, 0.02 eV at −2, 0.01 eV at −3 and 0.01 eV at −4.", "The following capture's numbers are only for information, and aren't settled, since one of its two states isn't counted as stable. At a charge of 0 the defect can capture a hole from the valence-band top, which frees 6.18 eV. The atoms then move, by 1.7 amu^½ Å in mass-weighted distance, and give 2.29 eV to phonons, so the emission peaks at 3.89 eV. Of that relaxation, 0.42 eV is the correction for the cell's size, mostly for the ions' polarisation beyond it. The motion and its forces are only those within the cell. By the forces that set off that motion, the phonons' mean energy is 101 meV, and so the Huang–Rhys factor is 23. That makes the band 1.13 eV wide at half its height in the cold, and 1.15 eV at 300 K. The two states' parabolas cross 1.7 eV up, which is the classical barrier to capture without light. Any error in HSE06's gap passes into these energies. This capture is at the level (+1/0), 6.18 eV above the valence-band top and 3.38 eV below the conduction-band bottom. That isn't among the levels above, since the state at a charge of +1 misses being stable by 0.17 eV where it comes nearest. In that state, with one unpaired electron and 34% of the atoms' spin on one Si, it has 4 O at 1.70 to 1.75 Å, where Be had 4 O at 1.64 Å.", "The search stops at a charge of −4, though the defect may have room for more electrons. So a level may be missing where the Fermi level is high.", "HSE06 often makes so wide a gap too narrow, by a few tenths of an eV or, in the widest, by over 2 eV, so levels may lie further from one edge or both than is given, and one just inside the true gap may be missed."], "on DD-RSH-CAM": ["Our DFT code then relaxed the perfect cell and eight of the defect's structures in DD-RSH-CAM, on the same lattice. The perfect cell's atoms hardly moved. The valence-band top and the gap of 11.66 eV are DD-RSH-CAM's by our DFT code for the crystal's own cell, whose atoms were relaxed likewise, but on a k-mesh and with its symmetry kept. That narrowed the gap by 0.01 eV. DD-RSH-CAM's share of exact exchange falls from 100% at short range to 34% at long range, which is the inverse of the crystal's electronic permittivity, and is half way between at 0.3 Å.", "At each structure's end our DFT code searched for a lower electronic state, with the net spin free. The atoms were held in that search, so it can miss a state that is lower only once they have moved. For the states that count it found none more than 0.03 eV lower.", "At a charge of −1 the defect was also relaxed from the structure and spin that it has in HSE06, which gave no clearly lower state that it holds tightly.", "With r²SCAN, VASP also relaxed the states that are stable or nearly so in a larger supercell, of 224 atoms whose images lie 12.5 Å apart, and corrected them likewise. That changed their energies by −0.09 eV at +2, −0.02 eV at +1, −0.01 eV at 0, −0.15 eV at −1, −0.35 eV at −2, −0.68 eV at −3 and −1.16 eV at −4. DD-RSH-CAM wasn't run in that cell, and its energies at those charges are given the same changes. A still larger cell might move a level by up to as much again, either way. Any other charge takes the change of the nearest one that was repeated, or of that one's earlier structure where the larger cell chose another.", "As the Fermi level rises through the gap, the defect's charge goes from +2 to 0, then −2, then −4. (+2/0) lies 7.93 eV above the valence-band top and 3.73 eV below the conduction-band bottom. It takes more than one electron at once (negative U), and there the charge +1 lies 0.20 eV higher. (0/−2) lies 9.22 eV above the valence-band top and 2.44 eV below the conduction-band bottom. It takes more than one electron at once (negative U), and there the charge −1 lies 0.29 eV higher. (−2/−4) lies 9.80 eV above the valence-band top and 1.86 eV below the conduction-band bottom. It takes more than one electron at once, but there the charge −3 lies 0.05 eV higher, so near that a negative U isn't shown.", "Counting from the valence-band top, the study from r²SCAN's energies, in HSE06's gap of 9.6 eV, has (+2/0) at 6.50 eV; (0/−2) at 7.92 eV; (−2/−3) at 8.56 eV; (−3/−4) at 8.59 eV. That puts (+2/0) 3.06 eV, (0/−2) 1.65 eV, (−2/−3) 1.01 eV and (−3/−4) 0.98 eV below HSE06's conduction-band bottom.", "At a charge of +2, it has 4 O at 1.62 Å, where Be had 4 O at 1.64 Å. At a charge of 0, it has 4 O at 1.70 to 1.88 Å, where Be had 4 O at 1.64 Å, and lies 0.4 Å off the site. At a charge of −4, it has 1 O at 1.80 Å and 3 Be at 2.15 Å, where Be had 4 O at 1.64 Å (of which 3 O are now 2.47 Å away), and lies 0.5 Å off the site.", "The defect's own relaxation in DD-RSH-CAM gained 0.01 eV at +2, 0.02 eV at +1, 0.04 eV at 0, 0.10 eV at −1, 0.05 eV at −2, 0.04 eV at −3 and 0.04 eV at −4.", "The following capture's numbers are only for information, and aren't settled, since one of its two states isn't counted as stable. At a charge of 0 the defect can capture a hole from the valence-band top, which frees 7.74 eV. The atoms then move, by 1.8 amu^½ Å in mass-weighted distance, and give 2.49 eV to phonons, so the emission peaks at 5.24 eV. Of that relaxation, 0.43 eV is the correction for the cell's size, mostly for the ions' polarisation beyond it. The motion and its forces are only those within the cell. That makes the band 1.19 eV wide at half its height in the cold, and 1.21 eV at 300 K. The two states' parabolas cross 2.8 eV up, which is the classical barrier to capture without light. Any error in DD-RSH-CAM's gap passes into these energies. This capture is at the level (+1/0), 7.74 eV above the valence-band top and 3.93 eV below the conduction-band bottom. That isn't among the levels above, since the state at a charge of +1 misses being stable by 0.20 eV where it comes nearest. In that state, with one unpaired electron and 34% of the atoms' spin on one Si, it has 4 O at 1.68 to 1.73 Å, where Be had 4 O at 1.64 Å.", "The search stops at a charge of −4, though the defect may have room for more electrons. So a level may be missing where the Fermi level is high.", "In our tests on oxides of Zn, Cd or main-group metals, DD-RSH-CAM's gap was usually wider than the measured one, in nine of them by 0.7 eV on average. So this gap may be too wide, and levels may lie nearer one edge or both than is given."]}, "run_times": ["HSE06 single point, with a search for lower states, in our DFT code, 2 runs (104 atoms): 123 to 196 s each on 8 vCPUs (AMD EPYC).", "HSE06 relaxation, with a search for lower states, in our DFT code, 9 runs (104 atoms): 61 to 1,094 s each on 8 vCPUs (AMD EPYC, Intel Xeon).", "HSE06 band edges of the host in our DFT code, 2 runs (4 atoms): 5 to 6 s each on 16 vCPUs (AMD EPYC).", "HSE06 relaxation of the host's own cell in our DFT code (4 atoms): 7 s on 8 vCPUs (AMD EPYC).", "DD-RSH-CAM single point, with a search for lower states, in our DFT code, 2 runs (104 atoms): 230 to 261 s each on 8 vCPUs (AMD EPYC).", "DD-RSH-CAM relaxation, with a search for lower states, in our DFT code, 9 runs (104 atoms): 119 to 2,805 s each on 8 vCPUs (AMD EPYC, Intel Xeon).", "DD-RSH-CAM band edges of the host in our DFT code (4 atoms): 6 s on 16 vCPUs (AMD EPYC).", "DD-RSH-CAM relaxation of the host's own cell in our DFT code (4 atoms): 14 s on 8 vCPUs (AMD EPYC).", "DD-RSH-CAM band edges of the host in our DFT code (4 atoms): 28 s on 8 vCPUs (Intel Xeon).", "HSE06 single point of a reference in our DFT code, 2 runs (2 atoms): 10 to 11 s each on 8 vCPUs (AMD EPYC).", "r²SCAN single point, with a search for lower states, in our DFT code, 6 runs (104 atoms): 67 to 123 s each on 8 vCPUs (AMD EPYC, Intel Xeon).", "r²SCAN single point of a reference in our DFT code, 2 runs (2 atoms): 3 s each on 8 vCPUs (AMD EPYC).", "G₀W₀ of the host in our DFT code (4 atoms): 12 s on 16 vCPUs (Intel Xeon).", "G₀W₀ of a doped supercell in our DFT code, 4 runs (104 atoms): 28 to 126 s each on 16 vCPUs (AMD EPYC, Intel Xeon)."]}